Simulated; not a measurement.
{"what": "Modifying a surface, as before an etch: O replaced by 2 F, on bare tetragonal SrTiO₃(001), SrO-ended", "coverage": "12 exchanges in the cell, which is 9.9 per nm², or 3 for each (1×1) cell of the unreconstructed face (a tetragonal cell, with twice the cubic one's area)", "series": "The coverage changes, through 1, 3, 6, 9 and 12 in the cell.", "method": "Plane-wave PAW DFT in our DFT code, with a smooth cutoff centred on 570 eV, a Γ-centred 2×2 mesh, a dipole correction, and Gaussian smearing of 0.02 eV, extrapolated to zero. Slabs and gases were relaxed in r²SCAN+rVV10. RPBE, rev-vdW-DF2 and HSE06 are single points on the r²SCAN+rVV10 structures and lattice, and of those only rev-vdW-DF2 has dispersion. The cell keeps the untreated lattice, so a modified layer can be strained. Energies have no zero-point, thermal or spin–orbit terms, and none is a barrier. Each slab's energy had a search for lower electronic states, spin-polarised ones included (a lighter one in HSE06). Each gas is the lowest of a few shapes, in each functional's own lowest spin, which needn't be the measured ground state.", "starting_surface": "Sr₂₄Ti₁₆O₅₆, over 121.1 Å². The slab was cut from the bulk crystal, with 5 planes, of which the lowest 2 are held. Its back is bare and relaxed. This slab is the plain cut of the crystal's low-temperature form, and leaves out any reconstruction of the real face.", "search": "Basin hopping with short anneals, on the learned potentials PET-MAD-XS and PET-MAD-S (1.6), which have no spin, tried 19,963 structures, with the added atoms on the surface, in its bonds and beneath it. From the lowest, 200 more were tried on another learned potential. The surface's own atoms could move, but none was added or lost beyond the exchange, which fixes only the net composition. A structure didn't count if a molecule had come off, if two like added atoms had bonded, if one lay among the held atoms, or if it stood over 6 Å above the starting top. DFT calculated 19 of them and relaxed 15, with PET-MAD-S choosing the optimiser's steps. The lowest in this cell needn't be the real surface's form, nor one that it can reach.", "known_errors": "This surface's values haven't been checked against measurements. On elemental metals, r²SCAN+rVV10 overbound 14 measured adatoms by a mean 12% of their bonds (0.41 eV), and RPBE erred by 5%. Against nine measured enthalpies of reactions among main-group gases, the bare electronic energies were off by a mean 2% (0.16 eV) in r²SCAN+rVV10, 8% in RPBE, 5% in rev-vdW-DF2 and 2% in HSE06. Against four of tungsten's fluorides, which also lack spin–orbit coupling, r²SCAN+rVV10 overbound by a mean 7% (0.9 eV). Removal energies haven't been checked against measurements, and aren't etch rates. They can jump by several eV between coverages, with how well the hole heals. Of about 1,600 whose remaining atoms another calculation also reached, a fifth were over 10% lower with the rest in its lowest known form. RPBE's removal energies can be far below the others'. In one test each on Si, TiN and HfO₂, relaxing the slabs in RPBE at its own volume raised them by 1, 5 and 19% (up to 0.65 eV), which closed under a fifth of that difference. A second search, twice as hard and from another seed, ended over 0.05 eV a cell above or below the first in 3 of 78 plain overlayers, and in 33 of 76 rebuilt layers. Those 33 differed by a median 3% of the mean reaction energy (0.04 eV), and four by over 10%. On the same structures and one k-point, VASP differed from our DFT code by a mean 0.7% in both 173 reaction energies (0.01 eV) and 100 removal energies (0.03 eV). Lower structures can still have been missed. A rebuilt layer's shift of levels depends on the structure that its search ended in, which all the methods share. In 76 such layers a second search moved it by a mean 22% (0.24 eV) in r²SCAN+rVV10, and by up to 2 eV, with a change of sign. It moved 78 plain overlayers' shifts by a mean 4%, and seven of those by 0.05 to 0.5 eV.", "lowest_structure_in_r²SCAN+rVV10": "Back bonds broken in the cell, besides those of the atoms that were exchanged: 24. Added atoms that lie beneath a neighbour: 8. Atoms other than H, N, O, S and halogens that lie over 1.2 Å from the starting places that they best match: 8 Sr (up to 3.4 Å; 8 lifted by over 1.5 Å, and at most 2.4). With so many moved, another matching of the atoms could give far fewer broken and new bonds.", "reaction_energies_eV (negative is downhill)": [{"reaction": "O(surface) + 2 HF(g) → 2 F(surface) + H₂O(g)", "mean_from_the_starting_surface": {"r²SCAN+rVV10": -2.31, "RPBE": -2.3, "rev-vdW-DF2": -2.17, "HSE06": -2.31}, "methods_on_its_sign": "they agree", "mean_from_9_to_12_in_the_cell": {"r²SCAN+rVV10": -1.82, "RPBE": -2.32, "rev-vdW-DF2": -1.8, "HSE06": -2.12}}, {"reaction": "O(surface) + F₂(g) → 2 F(surface) + 1/2 O₂(g)", "mean_from_the_starting_surface": {"r²SCAN+rVV10": -5.45, "RPBE": -5.34, "rev-vdW-DF2": -5.17, "HSE06": -5.51}, "methods_on_its_sign": "they agree"}], "taking_off_an_atom": {"about": "The energy to take one atom of the surface into the gas, alone or with ligands from within 5 Å. PET-MAD-S ranked up to 12 unlike atoms that have enough within that reach, mostly with only their own and the nearest others, and DFT relaxed what the easiest of those left behind. That had no further search, so each value is an upper bound on its reaction's energy in this cell. A lone atom was taken from a modified site. Bonds and moves are net changes, since a like atom can drop into the hole. Only these products were tried.", "from_this_surface": [{"leaves_as": "SrF₂(g)", "its_unpaired_electrons_in_r²SCAN+rVV10": 0, "energy_eV": {"r²SCAN+rVV10": 4.87, "RPBE": 4.83, "rev-vdW-DF2": 4.75, "HSE06": 5.02}, "methods_on_the_sign": "they agree", "bonds_cut": {"Sr–F": 8}, "net_bonds_gained_by_the_rest": {"Sr–F": -1}, "its_ligands": "It had 2 of its 2 ligands already.", "atoms_tried": 7, "largest_move_of_the_rest_Å": 3.03}, {"leaves_as": "TiF₄(g)", "its_unpaired_electrons_in_r²SCAN+rVV10": 0, "energy_eV": {"r²SCAN+rVV10": 4.93, "RPBE": 5.05, "rev-vdW-DF2": 4.76, "HSE06": 5.16}, "methods_on_the_sign": "they agree", "bonds_cut": {"Ti–O": 4, "Sr–F": 9, "Ti–F": 1}, "net_bonds_gained_by_the_rest": {"Ti–F": 1, "Sr–O": 2, "Sr–F": 1}, "its_ligands": "It had 2 of its 4 ligands, and took 2 from other atoms.", "atoms_tried": 8, "largest_move_of_the_rest_Å": 3.34}]}, "the_modified_layer": {"about": "All in r²SCAN+rVV10, as means over each group. For the surface's own atoms, two numbers are the values before and after the modification. Bonds are judged by distance. A back bond joins two of the starting surface's atoms, other than H and terminal groups, and counts as broken once it's 25% longer or another atom has gone into it. ICOHP (more negative for a stronger covalent bond, and not a bond energy) and the bond order ICOBI come from our DFT code's own, still provisional projection, and compare only between bonds of the same elements. Bader's charges are left out where their basins are in doubt. Löwdin's depend on the projection, and show only trends.", "added_atoms": [{"atoms": "12 F, bonded to 3 Sr", "height_over_those_Å": 0.41, "Bader_charge_e": -0.86, "Löwdin_charge_e": -0.82, "F–Sr": {"length_Å": 2.484, "range_Å": [2.38, 2.59], "ICOHP_eV": -0.9, "ICOBI": 0.1}}, {"atoms": "4 F, bonded to 2 Sr and 1 Ti, with at least one of those over 0.6 Å above it", "height_over_those_Å": -0.41, "Bader_charge_e": -0.8, "Löwdin_charge_e": -0.65, "F–Ti": {"length_Å": 1.987, "ICOHP_eV": -3.39, "ICOBI": 0.4}, "F–Sr": {"length_Å": 2.522, "ICOHP_eV": -0.71, "ICOBI": 0.07}}, {"atoms": "4 F, bonded to 2 Sr and 2 Ti", "height_over_those_Å": 0.82, "Bader_charge_e": -0.82, "Löwdin_charge_e": -0.62, "F–Sr": {"length_Å": 2.599, "range_Å": [2.56, 2.66], "ICOHP_eV": -0.57, "ICOBI": 0.05}, "F–Ti": {"length_Å": 2.137, "range_Å": [2.11, 2.17], "ICOHP_eV": -2.18, "ICOBI": 0.22}}, {"atoms": "4 F, bonded to 1 Sr and 1 Ti, with at least one of those over 0.6 Å above it", "height_over_those_Å": -0.21, "Bader_charge_e": -0.75, "Löwdin_charge_e": -0.58, "F–Ti": {"length_Å": 1.888, "ICOHP_eV": -4.31, "ICOBI": 0.53}, "F–Sr": {"length_Å": 2.3, "ICOHP_eV": -1.09, "ICOBI": 0.11}}], "lowest_and_highest_added_atom_over_the_starting_top_Å": [-2.14, 2.62], "mean_distance_to_the_nearest_like_added_atom_Å": {"F": 2.76}, "the_surface's_atoms": [{"atoms": "4 Sr, bonded to 1 F of the added atoms", "rise_Å": 0.05, "Bader_charge_e": [1.63, 1.63], "change_of_Löwdin_charge_e": 0.01, "back_bonds_an_atom": {"before": 8.0, "kept": 7.8, "lost_in_the_exchange": 0.2, "new": {"O": 1.2}}, "kept_back_bonds": {"to": "O", "length_Å": [2.731, 2.726], "ICOHP_eV": [-0.55, -0.54], "ICOBI": [0.063, 0.06]}}, {"atoms": "2 Sr, bonded to 2 F of the added atoms", "rise_Å": 0.07, "Bader_charge_e": [1.62, 1.64], "change_of_Löwdin_charge_e": 0.01, "back_bonds_an_atom": {"before": 8.0, "kept": 6.5, "lost_in_the_exchange": 1.5, "new": {"O": 1.5}}, "kept_back_bonds": {"to": "O", "length_Å": [2.733, 2.74], "ICOHP_eV": [-0.55, -0.53], "ICOBI": [0.063, 0.059]}}, {"atoms": "8 lifted Sr, bonded to 6 F of the added atoms", "rise_Å": 2.06, "Bader_charge_e": [1.61, 1.73], "change_of_Löwdin_charge_e": 0.06, "back_bonds_an_atom": {"before": 6.6, "kept": 0.0, "broken": 3.0, "lost_in_the_exchange": 3.6}}, {"atoms": "1 Ti, bonded to 1 F of the added atoms", "rise_Å": -0.07, "Bader_charge_e": [2.32, 2.39], "change_of_Löwdin_charge_e": 0.16, "back_bonds_an_atom": {"before": 6.0, "kept": 5.0, "lost_in_the_exchange": 1.0}, "kept_back_bonds": {"to": "O", "length_Å": [1.957, 1.952], "ICOHP_eV": [-4.44, -4.45], "ICOBI": [0.62, 0.656]}}, {"atoms": "6 Ti, bonded to 2 F of the added atoms", "rise_Å": -0.07, "Bader_charge_e": [2.32, 2.36], "change_of_Löwdin_charge_e": 0.13, "back_bonds_an_atom": {"before": 6.0, "kept": 4.0, "lost_in_the_exchange": 2.0}, "kept_back_bonds": {"to": "O", "length_Å": [1.96, 1.899], "ICOHP_eV": [-4.42, -5.18], "ICOBI": [0.618, 0.801]}}, {"atoms": "1 Ti, bonded to 3 F of the added atoms", "rise_Å": -0.07, "Bader_charge_e": [2.32, 2.36], "change_of_Löwdin_charge_e": 0.15, "back_bonds_an_atom": {"before": 6.0, "kept": 3.0, "lost_in_the_exchange": 3.0}, "kept_back_bonds": {"to": "O", "length_Å": [1.964, 1.847], "ICOHP_eV": [-4.38, -5.9], "ICOBI": [0.615, 0.953]}}], "broken_back_bonds_in_the_cell": 24}, "levels_eV": {"about": "The edges are the highest filled and lowest empty levels on the mesh, from the vacuum over the top face. The whole slab's are often states of its untreated back, so the upper half's take only levels with a third or more of their weight above about the starting slab's middle, and can jump by 1 eV or more as a level crosses that share. They are a thin slab's, which may be surface states, and aren't the bulk's ionisation energy or electron affinity.", "edges": {"r²SCAN+rVV10": {"before": {"whole_slab": [-4.13, -1.73], "upper_half": [-4.13, -1.73]}, "after": {"whole_slab": [-5.76, -3.31], "upper_half": [-5.76, -2.78]}}, "HSE06": {"before": {"whole_slab": [-4.77, -1.25], "upper_half": [-4.77, -1.25]}, "after": {"whole_slab": [-6.45, -2.85], "upper_half": [-6.45, -2.33]}}}, "rise_of_the_vacuum_level_over_the_held_atoms'_potential": {"r²SCAN+rVV10": 1.62, "RPBE": 1.55, "rev-vdW-DF2": 1.52, "HSE06": 1.65}}, "other_structures": {"others_that_r²SCAN+rVV10_relaxed_to_within_0.01_to_0.2_eV_a_cell": 7}, "structure": {"about": "Relaxed in r²SCAN+rVV10, in Cartesian Å, and without its 40 deepest atoms.", "cell": [[11.005, 0.0, 0.0], [0.0, 11.005, 0.0], [0.0, 0.0, 27.0]], "added": ["F 2.07 2.10 12.45", "F 6.15 0.64 12.45", "F 0.66 6.14 12.45", "F 7.58 7.61 12.45", "F 8.13 4.92 12.05", "F 0.10 8.83 12.03", "F 5.61 3.33 12.01", "F 2.62 10.41 12.00", "F 8.82 0.12 11.98", "F 10.41 2.63 11.96", "F 4.90 8.13 11.96", "F 3.33 5.61 11.95", "F 8.26 8.24 9.82", "F 10.98 5.51 9.82", "F 2.80 2.74 9.82", "F 5.45 0.02 9.82", "F 0.03 0.05 9.73", "F 8.11 2.80 9.71", "F 2.58 8.11 9.69", "F 5.73 5.57 9.67", "F 4.14 1.39 7.80", "F 6.89 6.86 7.72", "F 1.35 6.86 7.71", "F 6.86 4.14 7.69"], "others": ["Sr 0.28 0.29 12.00", "Sr 2.43 7.94 11.98", "Sr 7.94 2.45 11.98", "Sr 5.80 5.80 11.97", "Sr 4.12 1.37 11.46", "Sr 9.62 6.87 11.45", "Sr 6.86 9.63 11.40", "Sr 1.37 4.12 11.40", "O 6.87 9.59 7.85", "O 1.35 4.14 7.85", "Ti 5.68 10.93 7.85", "Ti 2.59 2.86 7.85", "Ti 8.44 8.35 7.85", "Ti 2.85 8.42 7.85", "Ti 5.26 5.51 7.85", "Ti 10.80 5.42 7.85", "Ti 8.34 2.57 7.85", "Ti 0.14 11.00 7.84", "O 9.63 6.88 7.82", "O 4.11 9.67 7.78", "O 4.12 4.12 7.78", "O 9.57 4.13 7.75", "O 6.86 1.36 7.75", "O 1.41 1.38 7.75", "O 9.64 9.64 7.75", "O 4.11 6.88 7.75", "O 9.64 1.37 7.74", "O 1.37 9.62 7.71", "Sr 5.50 2.75 5.99", "Sr 8.20 5.49 5.97", "Sr 5.52 8.24 5.97", "Sr 0.04 8.25 5.97", "Sr 2.78 0.03 5.96", "Sr 2.69 5.54 5.96", "O 2.75 2.77 5.94", "O 5.49 10.99 5.94", "Sr 10.98 2.73 5.94", "O 8.24 8.26 5.94", "O 0.00 5.50 5.94", "Sr 8.31 10.99 5.93", "O 5.52 5.51 5.92", "O 2.74 8.24 5.91", "O 8.23 2.75 5.91", "O 0.00 0.02 5.90"]}, "run_times": ["r²SCAN+rVV10 relaxation of the starting surface in our DFT code, with other functionals' single points (96 atoms): 449 s on 16 vCPUs (AMD EPYC).", "r²SCAN+rVV10 relaxations of a gas in our DFT code, with other functionals' single points, 6 runs (2 to 5 atoms): 143 to 1,851 s each on 8 vCPUs (AMD EPYC, Intel Xeon).", "relaxations with the treatment undone, on the learned potential PET-MAD-S (1.6): 177 s on 16 vCPUs (AMD EPYC).", "HSE06 single points in our DFT code, from r²SCAN+rVV10's states (96 atoms): 1,074 s on 32 vCPUs (Intel Xeon).", "basin hopping on the learned potentials PET-MAD-XS and PET-MAD-S (1.6), 2 runs (108 atoms): 2,230 to 3,309 s each on 16 vCPUs (AMD EPYC).", "random changes to structures, with no calculation: 12 s on 4 vCPUs (Intel Xeon).", "relaxations with a learned potential, and not DFT (108 atoms): 37 s on one shared H100.", "r²SCAN+rVV10 relaxations of a coverage's candidates in our DFT code, with other functionals' single points (108 atoms): 4,968 s on 16 vCPUs (Intel Xeon).", "r²SCAN+rVV10 relaxations of the surfaces that products leave behind, in our DFT code, with other functionals' single points (105 atoms): 1,552 s on 16 vCPUs (AMD EPYC).", "HSE06 single points in our DFT code, from r²SCAN+rVV10's states (108 atoms): 102 s on one H100."]}